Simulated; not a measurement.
{"step": "AlI3* → AlI2* + I*", "covered_by": "CH2CHCH2*, 3 in the cell, or 2.9 a nm²", "face": "IrAl(110)", "about": "Part of a network of reactions for the thermal atomic layer deposition of IrAl on itself. The slab was cut from the crystal at rev-vdW-DF2's lattice (a = 3.006 Å), and is 6.5 Å thick, with its lowest 50% of atoms held and Al and Ir outermost. In rev-vdW-DF2 it had the lowest surface energy, by only 1 to 3%, of 8 endings of 5 low-index faces that aren't polar, each in its smallest cell, at chemical potentials midway between those of the film's equilibria with its two neighbouring solids. In rev-vdW-DF2's tests of this slab with Cl, CO and an adatom, a finer k-mesh than the energies' moved an energy of adsorption by up to 0.04 eV (2.2%), a wider cell (where the site was the same) by 0.02 eV (1.0%), and more held layers by 0.08 eV (4.1%), where the percentages are of those energies' mean size.", "method": "Plane-wave PAW DFT in our DFT code. rev-vdW-DF2 made the structures and vibrations, from starts that learned potentials proposed, and r²SCAN+rVV10, optB88-vdW and RPBE are single points on those structures. optB88-vdW is close kin to rev-vdW-DF2, so their agreement shows little. RPBE has no dispersion, so it binds large fragments too weakly, to the slab and to each other. A star marks what is adsorbed. Energies are electronic, with no zero-point energy unless they say so. PET-MAD ran with D3 dispersion. The slab is Al32Ir32, with its lowest 32 atoms held, in a cell of 1.02 nm² by 25 Å, with a dipole correction. Its k-mesh is 2×2 shifted for structures and 3×3 for energies, which are extrapolated from a Gaussian smearing of 0.2 eV. Each energy had a search for lower electronic states. rev-vdW-DF2's also tested for a magnet, and the other methods have spin only where it found one. In a bond or a structure the slab's atoms are marked (s) and the layer's (l), and z is from the slab's highest atom under the layer alone. Atoms count as bonded within 1.22 times the sum of their covalent radii plus 0.1 Å, and hollows of different stacking aren't told apart. Wavenumbers are with the slab held still, so by the reduced mass the stretch of a bond to one of its atoms is too low, by up to about half where that atom is much the lighter. The layer is held still too, so the stretch of a heavy atom's bond to one of its light atoms can be several times too low. The layer's copies are spectators, and whatever the equation names is added to them. Every structure has that same count, which stay whole on the slab but are arranged anew, and its energy is taken against the layer alone, as its own search arranged it, which needn't be the lowest way. What is added can squeeze the spectators into the rest of a small cell, which can cost more than on a wide face at this coverage. Only a metal atom that is added, bare or in a complex, may bond to spectators, and not if one of its ligands is their like. Any other bond to one counts as another species, and so as another step. Whether such a layer would form, or last at a process's temperature, isn't tested here. Each reactant and product is at its lowest found, in a cell of its own with the whole layer. But AlI3* was sought by landing the free molecule, so a lower form may lie behind a barrier. A path may pass through such a form, and the values still count from the given one.", "the_layer_alone_in_rev-vdW-DF2": {"copies_by_their_bonds": {"C to 1 Ir (×3)": 3}}, "search": "The learned potential PET-MAD began 18 scans and 40 guesses with the bonds half made, tried tops in 64 further arrangements of the spectators, and refined the lowest. DFT tried 3 of its lowest paths, and a lower one may exist. Moves between sites, of the spectators too, are taken to be faster than the step.", "known_errors": ["Against 15 barriers of small molecules on Ru, Rh, Ir and NiAl, derived from measurements (three are those of functionals that match molecular beams, one of them RPBE), the mean absolute error was 0.41 eV (46% of the mean size) in rev-vdW-DF2, 0.50 (55%) in r²SCAN+rVV10, 0.35 (39%) in optB88-vdW and 0.16 (18%) in RPBE. On average rev-vdW-DF2 put the 7 from the gas 0.56 eV (77%) too low, the 5 splittings on the surface 0.29 eV (31%) too low and the 3 recombinations 0.28 eV (22%) too high. In rev-vdW-DF2, 29 differences between them of over 0.2 eV (0.87 on average) were 58% off, and 86% had the right sign. So rev-vdW-DF2 missed our pass mark (0.2 eV and 25%, with differences under 50% off and 85% right in sign). RPBE met it. Trends between faces are barely tested. No measured case had a halogen, a precursor or a large ligand, or was on Mo or a silicide.", "In all 26 whole reactions that were checked against tabulated enthalpies (of metal halides, carbonyls and RuO₄), all four methods put the way from the gaseous precursor to the film too far uphill, by a mean 1.6 to 1.9 eV a molecule (47% to 57% of the mean size). Their spread doesn't show this error, and how it's shared among the steps is unknown.", "That check is of clean faces. Among spectators only two values were checked, water's binding among O on Ru and CO's barrier to burning among O on Rh (with 0.44 of a layer, against the measured 0.5), and the mean absolute error was 0.18 eV (20% of the mean size) in rev-vdW-DF2, 0.33 (37%) in r²SCAN+rVV10, 0.18 (21%) in optB88-vdW and 0.27 (30%) in RPBE. These are too few for a pass.", "A lower arrangement may exist. A fragment that is no step's reactant has seldom had such a start.", "Of 161 random states and tops on covered faces, a search twice as long from another seed found one lower by over 0.1 eV for 29 (18%), by 1.12 eV at most, and only a higher one for 25. It found one for 1 of the 2 that had none.", "In 14 random cases with no spin in the narrower cells, VASP's r²SCAN+rVV10 gave the saddles' heights over their two ends within 0.008 eV of this program's on average (1.0% of their mean size), and 0.04 eV at worst."], "outcome": "The top is a saddle that was converged on DFT's forces, with a negative curvature along its mode. DFT relaxations from its two sides gave the structures before and after it. Those could stop at 0.05 eV/Å, so either may be a shelf and no true minimum.", "top_above_the_reactants_eV": {"covered": {"rev-vdW-DF2": 0.27, "r²SCAN+rVV10": 0.25, "optB88-vdW": 0.31, "RPBE": 0.41, "range": "0.16 eV, 52% of their mean size (0.06 eV without RPBE)"}, "clean": {"rev-vdW-DF2": 0.03, "r²SCAN+rVV10": 0.01, "optB88-vdW": 0.05, "RPBE": 0.06}}, "top_above_the_free_molecule_eV": {"covered": {"rev-vdW-DF2": -2.3, "r²SCAN+rVV10": -2.7, "optB88-vdW": -2.25, "RPBE": -0.21, "range": "2.49 eV, 134% of their mean size (0.45 eV without RPBE)", "signs": "agree"}, "clean": {"rev-vdW-DF2": -3.23, "r²SCAN+rVV10": -3.59, "optB88-vdW": -3.14, "RPBE": -1.91}}, "rise_of_the_top_from_the_clean_face_eV": {"rev-vdW-DF2": 0.93, "r²SCAN+rVV10": 0.9, "optB88-vdW": 0.89, "RPBE": 1.69, "range": "0.80 eV, 73% of their mean size (0.04 eV without RPBE)", "signs": "agree"}, "entrance": "PET-MAD pressed the molecule through the layer onto the slab and lifted it off in several ways, and DFT relaxed only the highest point of the lowest one or two, with the height of its centre held and springs that keep its bonds from stretching far, which can raise it. A point whose layer then moved by over 0.8 Å is passed over, so the easiest way in may be lower. It lay 4.4 Å from the slab, and at -0.69 eV against the free molecule in rev-vdW-DF2. So no clear barrier over the gas was seen, but the potential may hide one further in. The layer moved by up to 0.6 Å in that relaxation, so a point further in may lie higher.", "rates": {"about": "By transition-state theory, at kT/h over the highest in free energy of the top and the two sides, with no tunnelling, diffusion or count of equivalent paths. Where two fragments meet, a constant is per site, and is to be multiplied by both coverages. The adsorbate's atoms vibrate harmonically on a rigid slab, with imaginary modes and those under 50 cm⁻¹ raised to that, which understates the entropy of what is loosely bound. They leave out the layer's own vibrations and the entropy of its arrangements. The products apart have no energy here, so no rise to them is counted.", "°C": [200, 300, 400], "forward": {"rev-vdW-DF2_zero_point_change_to_the_top_eV": -0.01, "rev-vdW-DF2_prefactor_over_the_top_at_300_°C_per_s": "5.0e+12", "log10_rate_constant_per_s": {"rev-vdW-DF2": [10.0, 10.5, 10.8], "r²SCAN+rVV10": [10.2, 10.6, 11.0], "optB88-vdW": [9.5, 10.1, 10.5], "RPBE": [8.4, 9.2, 9.7], "range": [1.8, 1.4, 1.3], "range_without_RPBE": [0.7, 0.5, 0.5]}}, "from_the_gas": {"about": "Of an ideal gas that is trapped at every collision, and then either leaves or takes this step, on 15 sites a nm². It assumes a free way to where the path begins, which may be a ready hole in the layer, so the real chance may be orders of magnitude lower.", "collisions_per_site_and_s_at_10_Pa": [4000.0, 3600.0, 3400.0], "log10_chance_per_collision_if_the_way_in_is_free": {"rev-vdW-DF2": [0.0, 0.0, 0.0], "r²SCAN+rVV10": [0.0, 0.0, 0.0], "optB88-vdW": [0.0, 0.0, 0.0], "RPBE": [-3.5, -3.7, -3.8], "range": [3.5, 3.7, 3.8], "range_without_RPBE": [0.0, 0.0, 0.0]}}}, "in_rev-vdW-DF2": {"apart": {"AlI3*": "Al to 1 Ir; I to 1 Ir"}, "along_the_path": {"before": {"eV_against_the_top_on_the_structures_mesh": -0.06, "parting_Al1–I2_Å": 2.93, "bonded": "Al to 1 Ir; I to 1 Ir"}, "top": {"eV_against_the_top_on_the_structures_mesh": 0.0, "parting_Al1–I2_Å": 3.61, "bonded": "Al to 2 Al and 1 Ir; I to 1 Ir"}, "after": {"eV_against_the_top_on_the_structures_mesh": -0.02, "parting_Al1–I2_Å": 4.02, "bonded": "Al to 2 Al and 2 Ir; I to 1 Ir"}}, "at_the_top": {"bonds_to_the_slab_Å": {"Al1–Ir(s)": [2.4], "Al1–Al(s)": [3.11, 3.17], "I2–Ir(s)": [2.75]}, "own_bonds_Å": {"Al1–I3": 2.59, "Al1–I4": 2.6}, "bader_charge_e": 0.22, "bader_charges_e": {"Al1": 1.85, "I2": -0.31, "I3": -0.66, "I4": -0.66}, "work_function_eV": {"the_layer_alone": 3.97, "with_it": 4.99}, "wavenumbers_cm-1": "16 41 46 54 63 65 76 82 116 118 289 385", "to_the_nearest_spectators_Å": ["Al1–H(l) 2.64", "I4–H(l) 2.72", "I4–H(l) 2.80"], "structure_Å": "Al1 0.00 0.00 2.14; I2 -2.08 -2.91 2.63; I3 -1.26 1.27 4.02; I4 2.05 -0.51 3.66; Al(s) -1.36 1.81 -0.08; Al(s) 2.18 -0.66 0.03; Ir(s) -0.43 -0.61 -0.14; Ir(s) -2.20 -3.10 -0.11; H(l) 1.41 2.17 2.66; H(l) 4.46 -0.10 2.49; H(l) 3.59 -2.56 2.55"}}, "doubts": ["Some of these results are doubtful; see the notes after them."], "notes_on_the_results": {"doubts": ["On PET-MAD 61 of 112 starts of AlI3* on the clean face broke up, so it may split as it lands. Its state is only the lowest that stayed whole.", "On a rigid slab the saddle has no imaginary mode, so its lowest one is left out of the rates."]}, "run_times": ["a search for a fragment's layers with the learned potential PET-MAD (144 atoms): 3,051 s on 16 vCPUs (AMD EPYC).", "anneals by molecular dynamics, and relaxations with a learned potential, and not DFT (88 atoms): 95 s on one shared H100.", "relaxations with a learned potential, and not DFT (88 atoms): 2 s on one shared H100.", "rev-vdW-DF2 relaxation of a slab in our DFT code, 4 runs (88 atoms): 91 to 129 s each on 16 vCPUs (AMD EPYC).", "rev-vdW-DF2 single point on a slab in our DFT code, with a search for lower electronic states, 3 runs (88 to 92 atoms): 20 to 403 s each on 16 vCPUs (AMD EPYC, Intel Xeon).", "a search for a fragment's poses with the learned potential PET-MAD (68 atoms): 512 s on 16 vCPUs (AMD EPYC).", "a search for a step's saddles with the learned potential PET-MAD, 2 runs (68 to 92 atoms): 450 to 1,612 s each on 16 vCPUs (AMD EPYC, Intel Xeon).", "a search for a fragment's poses among spectators with the learned potential PET-MAD (92 atoms): 724 s on 16 vCPUs (AMD EPYC).", "rev-vdW-DF2 search for a saddle and its ends in our DFT code, with the learned potential PET-MAD choosing the steps (92 atoms): 564 s on 16 vCPUs (Intel Xeon).", "r²SCAN+rVV10 single point on a slab in our DFT code, with a search for lower electronic states, 2 runs (88 to 92 atoms): 162 to 177 s each on 16 vCPUs (AMD EPYC, Intel Xeon).", "optB88-vdW single point on a slab in our DFT code, with a search for lower electronic states, 2 runs (88 to 92 atoms): 52 to 61 s each on 16 vCPUs (AMD EPYC, Intel Xeon).", "RPBE single point on a slab in our DFT code, with a search for lower electronic states, 2 runs (88 to 92 atoms): 32 to 39 s each on 16 vCPUs (AMD EPYC).", "rev-vdW-DF2 force constants of an adsorbate by finite differences in our DFT code (92 atoms): 222 s on 16 vCPUs (AMD EPYC)."]}